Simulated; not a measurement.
{"material": "amorphous HfO₂", "defect": "Tl in place of Hf", "method": "These results are calculated by density functional theory, in the hybrid HSE06 unless a key names another functional. The film is modelled by 6 periodic cells, with no surface, which were chosen from 12 for a low energy and a wide gap. First the learned potential PET-MAD-S 1.6 quenched them from the melt at about 70 K/ps, with springs to keep hot anions from pairing. r²SCAN then aged each by keeping whichever of over 100 local disturbances lowered it, and r²SCAN+rVV10 relaxed it to zero stress. Plain r²SCAN then relaxed its atoms once more. Each site is a random Hf atom of a cell. The film only relaxes about the defect, and isn't melted or annealed with it, so an impurity that was there during growth may be bonded otherwise. Our plane-wave PAW DFT code relaxed each charge at fixed volume and spin, first in r²SCAN (500 eV) from distorted starts and from the neighbouring charges' structures, and then in HSE06 (450 eV) from the best of those, at Γ. Spin–orbit coupling and zero-point motion are left out. Charged cells have Kumagai and Oba's correction, and vertical levels that of Gake et al., both in our own code, with the film's dielectric constants from perturbation theory in r²SCAN, at Γ in one to three of its cells.", "known_error": "In our tests, mostly on vacancies, H and main-group guests in oxides and nitrides, a site's thermodynamic level in HSE06 moved by 0.05 eV in VASP at the same structures (root mean square), by 0.2 in a cell four times as large, and by 0.2 with 60% more starts, which moved a mean of six sites by 0.1. Most hardly moved, and a few by 1 eV or more. Those starts moved HSE06's vertical levels by 0.4 eV, and formation energies in both HSE06 and r²SCAN by 0.2, apart from two sites in Si₃N₄. Where we compared them, HSE06's gaps of such cells lay from about 1.5 eV under measured ones (SiO₂ and AlN) to about 1 over (Nb₂O₅), so whether a level near an edge is in a real film's gap isn't settled.", "check_against_measurements": "In HSE06, eleven vertical levels in amorphous oxides were 0.9 eV from measured absorption, photoemission and detrapping energies (root mean square), which misses our bar of 0.6, though an absorption also has the attraction that these leave out. The error in a change was 1.2 eV, against 2.1 for predicting none. HSE06's thermodynamic levels in two silicate glasses failed against redox potentials in melts: under 80% of pairs were in order, and changes were worse than predicting none. A melt compensates each charge and these cells don't, and the errors follow the defect's charge, by about 1 eV for each unit.", "definitions": "A level is the Fermi level at which two relaxed charges are equal in energy, whatever barrier lies between them. A vertical level keeps the atoms of its first charge, and has no attraction between electron and hole. Each method's edges are its own highest filled and lowest empty levels of the same cell with nothing added. They can be tail states, and they and the film's own traps can lie on the miscoordinated atoms that a fast quench leaves. U is the level at which a charge gains an electron less that at which it loses one. It is given only at sites where every carrier is on or beside the defect, and the spin on the Tl changes in both steps with no bond between anions made or broken, so its mean needn't be the difference of the mean levels. A carrier counts as spread if under about half of it lies in a sphere of 15 atoms' volume. So small a cell can't hold a shallow, hydrogen-like state. A state with no unpaired electron is spin-restricted. Each method has its own state of each charge, which is the lowest that it found, except that one with a spread carrier has to be 0.7 eV lower to count, and one with a carrier trapped elsewhere 0.5 eV. Charges that weren't tried can be lower, as the film itself can trap further carriers. A bond is any contact within 0.45 Å of the covalent radii's sum that no third atom bridges at over 80°. Formation energies have the Fermi level at the method's own valence edge, and exchange atoms with hcp Tl and hcp Hf. They leave out what the glass itself gained, where undoing the defect shows a gain. If the Tl held all the change, its formal valence would be the charge plus 4. An atom's spin or share is that in its Voronoi cell.", "charges_tried": ["0", "−1", "−2", "−3"], "site": "5 of 6", "place_angstrom": [2.0, 3.44, 8.98], "bonds_of_the_Hf_that_was_there_in_r2scan": "O at 2.01, O at 2.01, O at 2.06, O at 2.10, O at 2.11, O at 2.14 Å", "the_host_cells_atoms_by_number_of_bonds_in_r2scan": {"Hf": {"5": 1, "6": 17, "7": 16, "8": 1, "9": 1}, "O": {"2": 2, "3": 48, "4": 22}}, "structure_before_relaxing_made_from_the_r2scan_host": {"lattice_angstrom": [[11.121, 0.202, -0.323], [0.203, 11.042, -0.149], [-0.323, -0.149, 10.817]], "positions_angstrom": {"Hf1": [4.98, 5.27, 3.17], "Hf2": [10.66, 5.91, 9.07], "Hf3": [10.78, 9.32, 4.62], "Hf4": [8.72, 0.39, 9.89], "Hf5": [2.32, 7.56, 9.04], "Hf6": [1.1, 0.61, 3.82], "Hf7": [5.89, 2.84, 9.09], "Hf8": [9.4, 3.11, 7.99], "Hf9": [10.93, 4.09, 4.29], "Hf10": [3.6, 10.79, 1.56], "Hf11": [7.27, 9.58, 3.83], "Hf12": [7.41, 6.51, 8.43], "Hf13": [3.95, 2.83, 0.96], "Hf14": [3.06, 3.45, 5.33], "Hf15": [5.07, 8.08, 0.46], "Hf16": [4.77, 7.04, 6.09], "Hf17": [9.9, 5.91, 1.85], "Hf18": [1.32, 6.04, 6.31], "Hf19": [1.15, 1.34, 0.29], "Hf20": [9.69, 2.65, 1.61], "Hf21": [2.74, 8.35, 3.7], "Hf22": [10.43, 8.99, 8.41], "Hf23": [6.66, 0.23, 1.15], "Hf24": [2.11, 5.66, 0.87], "Hf25": [8.87, 1.4, 5.24], "Hf26": [3.83, 10.67, 5.91], "Hf27": [0.79, 0.04, 7.75], "Hf28": [7.2, 9.42, 6.94], "Hf29": [5.41, 1.33, 4.02], "Hf30": [8.52, 8.48, 0.38], "Hf31": [6.93, 5.32, 0.62], "Hf32": [4.43, 10.72, 9.2], "Hf33": [6.43, 3.91, 5.71], "Hf34": [0.59, 8.79, 1.26], "Hf35": [8.18, 6.65, 5.09], "O36": [8.67, 4.35, 1.07], "O37": [10.14, 7.97, 1.64], "O38": [5.57, 1.1, 10.1], "O39": [9.6, 5.77, 3.84], "O40": [1.12, 7.64, 5.08], "O41": [0.56, 7.69, 10.29], "O42": [5.56, 6.47, 1.66], "O43": [5.19, 10.17, 0.38], "O44": [9.01, 8.42, 4.2], "O45": [1.25, 2.38, 4.8], "O46": [3.94, 3.25, 9.78], "O47": [5.96, 7.8, 7.59], "O48": [0.91, 9.47, 3.23], "O49": [6.46, 4.76, 9.46], "O50": [1.7, 5.43, 9.55], "O51": [2.92, 0.15, 7.9], "O52": [0.31, 6.98, 7.92], "O53": [10.58, -0.02, 9.11], "O54": [3.12, 10.57, 3.61], "O55": [3.07, 6.75, 7.3], "O56": [9.07, 7.45, 9.44], "O57": [3.5, 6.95, 0.02], "O58": [9.49, 2.67, 3.74], "O59": [3.82, 1.52, 5.39], "O60": [0.0, 3.83, 8.78], "O61": [4.81, 3.33, 3.99], "O62": [5.56, 10.47, 4.6], "O63": [1.73, 7.18, 2.15], "O64": [0.06, 5.55, 0.54], "O65": [4.97, 1.23, 2.02], "O66": [7.13, 9.21, 1.81], "O67": [4.55, 5.03, 5.66], "O68": [10.21, 1.58, 6.78], "O69": [8.44, 3.38, 6.28], "O70": [6.57, 8.01, 5.03], "O71": [6.51, 7.24, 10.26], "O72": [10.36, 2.31, -0.39], "O73": [5.53, 10.49, 7.42], "O74": [10.8, 5.14, 6.0], "O75": [7.87, 2.03, 8.84], "O76": [2.0, 3.34, 0.27], "O77": [7.16, 0.42, 3.14], "O78": [8.53, 7.67, 6.91], "O79": [7.39, 10.06, 10.35], "O80": [1.75, 4.89, 4.66], "O81": [3.7, 8.69, 5.56], "O82": [8.36, -1.0, 8.35], "O83": [6.99, 5.67, 6.59], "O84": [2.42, 1.56, 2.18], "O85": [3.38, 4.58, 2.01], "O86": [4.05, 6.82, 4.01], "O87": [1.18, 1.61, 9.02], "O88": [6.84, 5.29, 4.09], "O89": [5.77, 3.83, 1.31], "O90": [3.92, 8.78, 2.04], "O91": [2.39, 3.99, 7.09], "O92": [8.87, 5.04, 8.53], "O93": [8.27, 1.39, 0.86], "O94": [10.12, 9.84, -0.04], "O95": [8.08, 10.58, 5.48], "O96": [11.11, 1.24, 1.8], "O97": [1.44, 9.28, 8.47], "O98": [1.82, 10.35, 0.72], "O99": [5.49, 3.0, 7.24], "O100": [10.67, 9.74, 6.53], "O101": [1.69, 10.79, 5.66], "O102": [6.91, 2.06, 5.01], "O103": [10.45, 11.26, 4.11], "O104": [3.31, 0.96, -0.1], "O105": [8.13, 6.72, 1.45], "O106": [3.96, 8.71, 9.39], "O107": [11.02, 4.19, 2.27], "Tl108": [2.0, 3.44, 8.98]}}, "gap_in_hse06_ev": 5.72, "gap_in_r2scan_ev": 4.56, "levels": [{"charges": "0/−1", "above_valence_edge_in_hse06_ev": 1.13, "below_conduction_edge_in_hse06_ev": 4.58, "above_valence_edge_in_r2scan_ev": 0.44, "notes_on_hse06": ["Here the spin changes on the atoms beside the Tl, and hardly on the Tl itself."]}, {"charges": "−1/−2", "above_valence_edge_in_hse06_ev": 3.71, "below_conduction_edge_in_hse06_ev": 2.01, "above_valence_edge_in_r2scan_ev": 2.82}, {"charges": "−2/−3", "above_valence_edge_in_hse06_ev": 2.15, "below_conduction_edge_in_hse06_ev": 3.56, "above_valence_edge_in_r2scan_ev": 1.33}, {"charges": "−1/−3", "above_valence_edge_in_hse06_ev": 2.93, "below_conduction_edge_in_hse06_ev": 2.79, "above_valence_edge_in_r2scan_ev": 2.07}], "vertical_levels": [{"from_charge": "0", "to_charge": "−1", "above_valence_edge_in_hse06_ev": 2.45, "below_conduction_edge_in_hse06_ev": 3.26}, {"from_charge": "−1", "to_charge": "0", "above_valence_edge_in_hse06_ev": 0.05, "below_conduction_edge_in_hse06_ev": 5.66}, {"from_charge": "−1", "to_charge": "−2", "above_valence_edge_in_hse06_ev": 5.31, "below_conduction_edge_in_hse06_ev": 0.4}, {"from_charge": "−2", "to_charge": "−1", "above_valence_edge_in_hse06_ev": 1.59, "below_conduction_edge_in_hse06_ev": 4.12}, {"from_charge": "−2", "to_charge": "−3", "above_valence_edge_in_hse06_ev": 3.88, "below_conduction_edge_in_hse06_ev": 1.83}, {"from_charge": "−3", "to_charge": "−2", "above_valence_edge_in_hse06_ev": 0.85, "below_conduction_edge_in_hse06_ev": 4.87}], "u_by_charge_in_hse06_ev": {"−2": -1.56}, "states_in_hse06": [{"charge": "0", "unpaired_electrons": 1, "carriers": "on or beside the defect", "lowest_of_the_charges_tried_at_fermi_levels": "below 1.13 eV", "formation_energy_in_r2scan_ev": 10.53, "bonds_of_the_added_Tl": "O at 2.08, O at 2.22, O at 2.23, O at 2.27, O at 2.29, O at 2.35 Å", "atoms_with_most_spin": [{"atom": "O87", "spin": 0.82, "from_the_added_atom_angstrom": 2.3, "bonds": "Hf at 2.15, Tl at 2.29, Hf at 2.29 Å"}, {"atom": "O51", "spin": 0.1, "from_the_added_atom_angstrom": 3.4, "bonds": "Hf at 2.04, Hf at 2.13, Hf at 2.14 Å"}], "other_minima": [{"uncorrected_energy_over_this_in_hse06_ev": 0.1, "unpaired_electrons": 1}], "unpaired_electrons_tried_in_either_method": [1], "starts": {"HSE06": 3, "r²SCAN": 12}, "largest_force_ev_per_angstrom": 0.025, "relaxed_positions_of_atoms_that_moved_over_0.15_angstrom": {"Hf3": [10.72, 9.03, 4.36], "Hf7": [6.08, 2.84, 9.08], "Hf8": [9.46, 3.44, 7.5], "Hf9": [10.83, 3.9, 4.32], "Hf11": [7.2, 9.41, 3.83], "Hf14": [3.01, 3.4, 5.18], "Hf18": [1.29, 5.86, 6.34], "Hf19": [1.26, 1.44, 0.52], "Hf22": [10.23, 8.84, 8.09], "Hf25": [8.82, 1.08, 4.95], "Hf27": [0.7, -0.14, 7.64], "Hf28": [7.02, 9.38, 6.91], "Hf29": [5.55, 1.32, 4.1], "Hf35": [8.16, 6.43, 5.21], "O38": [5.67, 1.05, 9.98], "O39": [9.75, 5.75, 3.98], "O40": [1.12, 7.49, 5.03], "O41": [0.49, 7.76, 10.17], "O44": [8.88, 8.2, 4.17], "O46": [4.16, 3.29, 9.94], "O47": [5.85, 7.89, 7.71], "O52": [0.13, 6.81, 7.82], "O53": [10.4, -0.2, 8.78], "O58": [9.39, 2.54, 3.63], "O60": [-0.15, 3.71, 9.0], "O67": [4.43, 5.01, 5.47], "O68": [10.02, 1.73, 6.42], "O69": [8.37, 4.27, 5.93], "O72": [10.46, 2.04, -0.31], "O74": [10.9, 4.66, 6.19], "O75": [8.06, 2.2, 8.65], "O77": [7.29, 0.39, 3.22], "O80": [1.6, 4.81, 4.62], "O82": [8.2, -1.07, 8.29], "O83": [6.54, 5.79, 6.68], "O84": [2.54, 1.58, 2.26], "O87": [1.11, 1.42, 9.06], "O89": [5.82, 3.93, 1.47], "O91": [2.42, 3.99, 6.94], "O92": [8.84, 5.18, 8.4], "O93": [8.2, 1.5, 0.75], "O94": [10.14, 9.98, 0.11], "O95": [8.04, 10.4, 5.41], "O96": [11.2, 1.34, 1.91], "O97": [1.35, 9.13, 8.21], "O100": [10.59, 9.6, 6.25], "O102": [7.0, 2.06, 5.23], "O103": [10.45, 11.01, 3.93], "O106": [3.82, 8.79, 9.44], "Tl108": [2.18, 3.43, 8.93]}}, {"charge": "−1", "unpaired_electrons": 0, "lowest_of_the_charges_tried_at_fermi_levels": "above 1.13 eV and below 2.93 eV", "formation_energy_in_r2scan_ev": 10.96, "correction_included_in_hse06_ev": 0.17, "bonds_of_the_added_Tl": "O at 2.10, O at 2.15, O at 2.29, O at 2.29, O at 2.31, O at 2.32 Å", "unpaired_electrons_tried_in_either_method": [0], "starts": {"HSE06": 1, "r²SCAN": 11}, "largest_force_ev_per_angstrom": 0.019, "relaxed_positions_of_atoms_that_moved_over_0.15_angstrom": {"Hf3": [10.73, 9.05, 4.4], "Hf8": [9.43, 3.45, 7.52], "Hf9": [10.83, 3.91, 4.33], "Hf11": [7.21, 9.42, 3.83], "Hf14": [3.01, 3.41, 5.19], "Hf18": [1.3, 5.85, 6.35], "Hf19": [1.24, 1.42, 0.4], "Hf22": [10.26, 8.88, 8.11], "Hf25": [8.83, 1.09, 4.95], "Hf28": [7.05, 9.38, 6.9], "Hf29": [5.56, 1.32, 4.09], "Hf35": [8.16, 6.43, 5.21], "O38": [5.69, 1.05, 9.98], "O39": [9.73, 5.75, 3.98], "O44": [8.9, 8.21, 4.18], "O46": [4.12, 3.27, 9.91], "O47": [5.85, 7.91, 7.7], "O52": [0.15, 6.84, 7.82], "O53": [10.41, -0.2, 8.84], "O58": [9.39, 2.55, 3.64], "O60": [-0.21, 3.76, 9.01], "O67": [4.42, 5.02, 5.46], "O68": [9.99, 1.77, 6.41], "O69": [8.36, 4.29, 5.94], "O72": [10.41, 2.05, -0.3], "O74": [10.9, 4.68, 6.19], "O75": [8.04, 2.22, 8.65], "O77": [7.29, 0.4, 3.22], "O80": [1.6, 4.82, 4.63], "O82": [8.22, -1.05, 8.28], "O83": [6.52, 5.8, 6.68], "O87": [1.05, 1.42, 9.1], "O89": [5.81, 3.93, 1.45], "O92": [8.81, 5.21, 8.4], "O93": [8.2, 1.5, 0.77], "O94": [10.13, 9.98, 0.15], "O95": [8.05, 10.41, 5.41], "O96": [11.2, 1.33, 1.89], "O97": [1.35, 9.16, 8.27], "O100": [10.61, 9.63, 6.28], "O102": [7.0, 2.07, 5.22], "O103": [10.45, 11.02, 3.94], "Tl108": [2.06, 3.3, 8.9]}}, {"charge": "−2", "unpaired_electrons": 1, "carriers": "on or beside the defect", "formation_energy_in_r2scan_ev": 13.78, "correction_included_in_hse06_ev": 0.4, "bonds_of_the_added_Tl": "O at 2.25, O at 2.31, O at 2.37, O at 2.41, O at 2.49 Å", "atoms_with_most_spin": [{"atom": "Tl108", "spin": 0.48}, {"atom": "O91", "spin": 0.12, "from_the_added_atom_angstrom": 2.2, "bonds": "Hf at 1.93, Hf at 2.12, Tl at 2.25 Å"}, {"atom": "O87", "spin": 0.11, "from_the_added_atom_angstrom": 2.3, "bonds": "Hf at 2.10, Hf at 2.14, Tl at 2.31, Hf at 2.40 Å"}], "other_minima": [{"uncorrected_energy_over_this_in_hse06_ev": 0.07, "unpaired_electrons": 1}], "unpaired_electrons_tried_in_either_method": [1], "starts": {"HSE06": 2, "r²SCAN": 18}, "largest_force_ev_per_angstrom": 0.022, "relaxed_positions_of_atoms_that_moved_over_0.15_angstrom": {"Hf1": [5.18, 5.25, 3.42], "Hf7": [6.13, 2.7, 9.16], "Hf8": [9.83, 2.91, 8.26], "Hf9": [10.74, 4.24, 4.13], "Hf12": [7.5, 6.33, 8.72], "Hf13": [3.98, 3.0, 1.46], "Hf14": [2.78, 3.37, 5.13], "Hf17": [9.8, 5.74, 1.5], "Hf19": [1.23, 1.51, 0.4], "Hf20": [9.56, 2.5, 1.7], "Hf22": [10.34, 8.9, 8.15], "Hf28": [7.16, 9.27, 6.96], "Hf31": [6.69, 4.94, 0.7], "Hf33": [6.75, 4.01, 6.05], "Hf35": [8.52, 6.61, 5.17], "O36": [8.47, 4.11, 1.16], "O37": [10.07, 7.79, 1.52], "O38": [5.57, 0.94, 9.93], "O39": [9.49, 5.78, 3.45], "O42": [5.79, 6.44, 1.73], "O45": [1.05, 2.4, 4.77], "O46": [4.85, 3.4, 10.7], "O47": [6.08, 7.54, 7.56], "O51": [2.87, 0.32, 7.9], "O53": [10.5, -0.21, 9.06], "O60": [0.13, 4.05, 8.26], "O61": [4.25, 3.29, 3.71], "O62": [5.5, 10.61, 4.53], "O64": [0.2, 5.47, 0.49], "O67": [4.89, 5.07, 5.62], "O69": [8.61, 3.17, 6.53], "O71": [6.42, 7.62, 10.11], "O73": [5.39, 10.31, 7.36], "O74": [10.39, 5.63, 5.65], "O75": [7.98, 1.94, 8.89], "O76": [2.19, 3.43, 0.44], "O78": [8.78, 7.92, 6.79], "O80": [1.5, 4.91, 4.52], "O83": [7.61, 5.63, 6.8], "O85": [3.56, 4.91, 2.02], "O87": [0.81, 1.67, 9.11], "O88": [7.07, 5.32, 4.35], "O89": [5.99, 3.8, 2.19], "O91": [2.37, 4.29, 6.78], "O92": [9.04, 4.83, 8.92], "O94": [10.02, 9.93, 0.23], "O99": [5.61, 3.02, 7.37], "O102": [6.91, 2.31, 4.94], "O105": [8.23, 6.39, 0.46], "O107": [10.9, 4.06, 2.15], "Tl108": [2.36, 3.35, 8.82]}}, {"charge": "−3", "unpaired_electrons": 0, "carriers": "on or beside the defect", "lowest_of_the_charges_tried_at_fermi_levels": "above 2.93 eV", "formation_energy_in_r2scan_ev": 15.11, "correction_included_in_hse06_ev": 0.78, "bonds_of_the_added_Tl": "O at 2.32 Å", "unpaired_electrons_tried_in_either_method": [0, 2], "starts": {"HSE06": 1, "r²SCAN": 22}, "largest_force_ev_per_angstrom": 0.046, "relaxed_positions_of_atoms_that_moved_over_0.15_angstrom": {"Hf1": [5.13, 5.47, 3.46], "Hf2": [10.81, 5.83, 9.27], "Hf3": [10.64, 8.97, 4.31], "Hf4": [8.82, 0.22, 9.83], "Hf6": [0.76, 0.48, 3.91], "Hf7": [6.49, 2.78, 9.18], "Hf8": [10.03, 3.12, 7.7], "Hf9": [10.55, 3.88, 4.49], "Hf10": [3.54, 11.0, 1.6], "Hf11": [7.0, 9.62, 3.81], "Hf12": [7.61, 6.36, 8.47], "Hf13": [4.2, 3.08, 1.22], "Hf14": [2.69, 3.43, 4.42], "Hf15": [5.15, 8.2, 0.52], "Hf16": [4.61, 7.28, 6.2], "Hf17": [9.93, 5.84, 2.0], "Hf18": [1.36, 5.81, 6.22], "Hf19": [1.25, 2.17, -0.26], "Hf20": [9.77, 2.53, 1.54], "Hf22": [10.34, 8.72, 8.0], "Hf24": [2.29, 5.73, 0.94], "Hf25": [8.7, 1.2, 5.11], "Hf26": [3.72, 10.87, 5.89], "Hf27": [0.64, -0.12, 7.64], "Hf29": [5.26, 1.55, 3.95], "Hf31": [6.85, 5.22, 0.73], "Hf33": [6.58, 3.96, 5.75], "O37": [10.2, 7.92, 1.8], "O38": [5.68, 1.0, 9.74], "O39": [9.74, 5.85, 4.13], "O41": [0.45, 7.76, 10.15], "O42": [5.59, 6.57, 1.77], "O43": [5.11, 10.32, 0.34], "O44": [8.72, 8.39, 4.05], "O45": [1.0, 2.32, 4.76], "O46": [5.06, 3.57, 10.5], "O47": [6.07, 7.61, 7.65], "O49": [7.0, 4.78, 9.57], "O50": [1.73, 5.56, 9.64], "O51": [2.78, 0.2, 7.96], "O52": [0.21, 6.69, 7.81], "O53": [10.52, -0.42, 8.93], "O54": [2.86, 10.69, 3.51], "O58": [9.46, 2.28, 3.55], "O59": [3.71, 1.69, 5.38], "O60": [-0.08, 3.62, 9.72], "O61": [4.91, 3.57, 4.36], "O62": [5.34, 10.67, 4.44], "O63": [1.89, 7.36, 2.09], "O64": [0.22, 5.67, 0.83], "O65": [5.23, 1.35, 1.85], "O67": [5.21, 5.53, 5.69], "O68": [10.11, 1.29, 6.55], "O69": [8.83, 3.32, 5.82], "O70": [6.43, 8.11, 5.14], "O72": [10.48, 1.82, -0.25], "O73": [5.36, 10.36, 7.34], "O74": [11.18, 4.37, 6.41], "O75": [8.34, 2.06, 8.67], "O76": [2.38, 3.68, 0.5], "O80": [1.18, 4.87, 4.42], "O81": [3.57, 8.91, 5.52], "O83": [7.52, 5.51, 6.63], "O84": [3.27, 2.04, 2.85], "O85": [3.38, 4.72, 2.49], "O86": [3.87, 6.89, 4.17], "O87": [0.7, 1.68, 8.6], "O88": [7.1, 5.32, 4.07], "O89": [5.87, 4.03, 2.05], "O90": [4.18, 9.01, 2.22], "O91": [2.79, 4.36, 6.19], "O92": [9.24, 5.01, 8.31], "O93": [8.18, 1.47, 0.67], "O94": [10.03, 9.97, 0.32], "O95": [7.84, 10.49, 5.49], "O96": [11.69, 1.55, 1.82], "O97": [1.39, 9.06, 8.14], "O98": [2.06, 10.11, 0.74], "O99": [5.82, 3.21, 7.45], "O100": [10.6, 9.54, 6.2], "O102": [6.8, 2.02, 5.11], "O103": [10.24, 10.95, 3.97], "O104": [3.19, 1.27, 0.01], "O107": [10.8, 4.06, 2.4], "Tl108": [3.14, 3.31, 8.23]}}]}